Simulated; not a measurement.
{"formula": "BiNiF5", "space_group": "C2/c", "property": "band gap and magnetic moments under pressure", "method": {"name": "r²SCAN+U (U = 2.4 eV on Ni), from cells of slightly less and more volume with the shape and atoms relaxed, at 0 K", "program": "dft", "known_error": "In our tests of r²SCAN on nine mostly stiff crystals without moments, the gap's dE/d ln V was on average 1.0 eV from the measured one and its dE/dP 7 meV per GPa, though a soft crystal's error per GPa can be many times that, and those tests say nothing of a magnet's slopes."}, "notes": ["The slopes leave out spin–orbit coupling, which can change them.", "The remaining notes are on the crystal's structure and ground state.", "In our tests on five chlorides and bromides, the gap in r²SCAN with a U was up to 1.5 eV too narrow. We have tested no fluoride, whose gap may be several eV too narrow.", "With spin–orbit coupling a gap in r²SCAN+U is usually too narrow, so it needn't be nearer the real one than the gap without.", "r²SCAN+U can choose the wrong magnetic order, or give one to a crystal that really has none."], "caution": "Some of these results are doubtful; see the notes after them.", "values": {"gap_slope_with_pressure_meV_per_GPa": -4.6, "gap_slope_with_log_volume_eV": 0.41, "least_direct_gap_slope_with_log_volume_eV": null, "log_moment_slope_with_log_volume": 0.02, "hydrostatic_bulk_modulus_GPa": 88.2}, "structure": {"cell": {"a": 9.163, "b": 6.643, "c": 7.724, "beta": 114.98}, "sites": [["Bi", "4e", 0, 0.445, 0.25], ["Ni", "4a", 0, 0, 0], ["F", "4e", 0, 0.0877, 0.25], ["F", "8f", 0.0054, 0.3037, 0.9617], ["F", "8f", 0.236, 0.0125, 0.6205]], "relaxed_in": "r²SCAN+U (U = 2.4 eV on Ni)", "starting_structure": "a calculated one from the Alexandria database"}, "ground_state": {"method": "r²SCAN+U", "program": "dft", "energy_above_hull_meV_per_atom": 68, "band_gap_eV": 4.47, "band_gap_with_spin_orbit_eV": 3.91, "magnetic_order": "antiferromagnetic"}, "notes_on_the_results": {"notes": ["With 2% less and more volume (steps of 0.02 in ln V), and the shape and atoms relaxed, in the same magnetic order, the pressure changes by +1.75 and −1.78 GPa, which is a bulk modulus of 88.2 GPa. Each 1% of volume changes a by 0.36%, b by 0.34% and c by 0.34%, and the angles too.", "The r²SCAN+U gap changes by −9 meV when squeezed and by +7 meV when stretched, so dE/d ln V is 0.41 eV and dE/dP is −4.6 meV per GPa.", "The least direct gap changes by −19 meV when squeezed and by −3 meV when stretched. Those make no single slope. The squeezed side alone gives a dE/d ln V of 0.94 eV and the stretched side −0.16, and neither counts as a result.", "The integral of the spin density's size, which is 0.29 μB per atom, changes by −0.04% when squeezed and by +0.05% when stretched, so d ln m/d ln V is 0.02.", "Its elastic constants didn't settle whether the structure is mechanically stable, and these results are for it with its symmetry kept.", "A slope of under 1 eV in the volume is within the method's error, so even its sign is unsure."]}, "run_times": {"this_property": ["r²SCAN+U relaxation in a fixed cell, 9 runs (14 atoms, 196 k-points, spin-polarised): from 32 s (2 steps) to 80 s (6 steps) on 16 vCPUs (AMD EPYC), summing to 9.0 min.", "r²SCAN+U single point with band energies, 3 runs (14 atoms, 196 k-points, bands at 101 k-points, spin-polarised): 25 to 31 s each on 16 vCPUs (AMD EPYC), summing to 83 s.", "Together these used 2.8 vCPU-hours."]}}